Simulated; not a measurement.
{"formula": "Ta4Nb3Mo", "space_group": "P4/mmm", "property": "Bader charges", "method": {"name": "r²SCAN, with Bader's analysis of the density", "program": "our DFT code", "known_error": "In our tests on over 100 crystals, our DFT code's and VASP's mean charges of an element differed by 0.01 e in the median, and by about 0.3 e at most, in perchlorates, where our DFT code's match a calculation with all the electrons."}, "notes": ["Sites are numbered by element in the order of the structure's list, and are given only where an element's atoms differ by 0.05 e or more.", "A Bader charge is not an oxidation state: in a salt it's usually smaller, and in an alloy it also counts how the atoms share the space.", "Our own script averages the atoms' charges, and gives any maximum of the density on a bond between two like atoms of a non-metal or metalloid to those atoms.", "Electrons between the atoms, as in an electride, count as an atom's unless the density has a maximum there.", "The values leave out spin–orbit coupling."], "structure": {"cell": {"a": 3.272, "c": 13.209}, "sites": [["Ta", "2g", 0, 0, 0.1267], ["Ta", "2g", 0, 0, 0.3814], ["Nb", "1c", 0.5, 0.5, 0], ["Nb", "2h", 0.5, 0.5, 0.252], ["Mo", "1d", 0.5, 0.5, 0.5]], "relaxed_in": "r²SCAN", "starting_structure": "a calculated one from the Alexandria database"}, "values": {"mean_charges_e": {"Ta": 0.07, "Nb": 0.11, "Mo": -0.6}, "charges_of_unlike_sites_e": {"Ta1": -0.11, "Ta2": 0.25}, "mean_basin_volumes_Å3": {"Ta": 18.0, "Nb": 17.1, "Mo": 18.3}}, "ground_state": {"method": "r²SCAN", "program": "our DFT code", "energy_above_hull_meV_per_atom": 22, "magnetic_order": "none"}, "run_times": {"this_property": ["Our DFT code, r²SCAN single point with Bader charges (8 atoms, 676 k-points): 31 s on 4 vCPUs (AMD EPYC)."]}}